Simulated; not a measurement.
{"property": "segregation of a dopant, solute or vacancy to a planar fault", "host": "Au", "host_structure": "fcc", "fault": "coherent twin boundary on (1 1 1)", "guest": "Mo on a site of Au", "series": ["Guests on sites of Au at the coherent twin boundary on (1 1 1) in fcc Au"], "definition": "A segregation energy is that of the cell with the guest at a site, less that with it at the reference, 7.2 Å from the fault's middle. A negative one means that the fault binds the guest.", "method": "r²SCAN, with plane waves and PAW, in a fixed periodic cell of 168 sites, in which the faults lie 17 Å apart and the guest 10.1 Å from its images. The learned potential PET-MAD, which knows no charge, relaxed 12 starts, with the guest or its neighbours pushed off each site. r²SCAN relaxed every atom, from each ideal site, keeping each start's symmetry. The plane waves faded out smoothly about a cutoff of 450 eV, with Gaussian smearing of 0.2 eV, and energies are taken to zero width. It was relaxed on 4×4×1 k-points, and its energy is on 6×6×2. The DFT code's search for lower electronic states ran on each final structure, on the coarser mesh, and included magnetic ones. PBEsol and RPBE repeated the main sites as single points on r²SCAN's structures, at 330 and 330 eV. The structures were scaled by 0.990 for PBEsol and 1.018 for RPBE, which brings the pure host to that functional's own volume. There is no spin–orbit coupling, and no vibration or temperature. Neighbours are listed out to 3.56 Å, or to 1.22 times the nearest one's distance if that is more.", "known_errors": "No segregation energy has been checked directly. The changes that they imply in an intrinsic fault's energy missed their check against four measured alloys of Cu and Ag, with 5 to 10% of solute: all fell, as measured, but the median error was 75% (8 mJ/m²), and the three of Cu fell too far. Wider or longer cells, or denser k-meshes, moved the energies of ten substitutional solutes in nonmagnetic elemental metals by 0.005 eV (5%) on average, and at most by 0.02. Larger cells weren't tried in compounds. A search with three times the starts and no symmetry changed one of 13 cases drawn at random, none of them an interstitial, by over 0.01 eV. That was Ni in TiN, by 0.06, which can leave its site in several directions. A metal's expansion is an estimate, corrected by the finer mesh's stress and a guessed stiffness, and can differ by 0.05 Å from its relaxed structure's.", "doubts": ["Some of these results are doubtful; see the notes after them."], "segregation_energy_on_the_site_nearest_the_fault's_middle_eV": {"r2SCAN": 0.063, "PBEsol": 0.09, "RPBE": 0.061}, "agreement": "The methods agree on the sign. They span 0.029, or 41% of their mean size.", "lowest_site_near_the_fault": {"height_ang": -2.39, "segregation_energy_eV": {"r2SCAN": 0.019, "PBEsol": 0.045, "RPBE": 0.022}}, "sites": [{"height_ang": 0.0, "segregation_energy_eV": {"r2SCAN": 0.063, "PBEsol": 0.09, "RPBE": 0.061}, "r2SCAN": {"without_the_guest": {"stacking": "hexagonal", "neighbours_ang": "6 Au at 2.916, 6 Au at 2.927", "bader_charge_e": 0.0}, "neighbours_ang": "6 Au at 2.894, 6 Au at 2.907", "move_off_the_site_ang": 0.0, "bader_charge_e": 1.07, "moment_muB": 2.51, "segregation_on_the_coarser_mesh_eV": 0.029}}, {"height_ang": -2.39, "segregation_energy_eV": {"r2SCAN": 0.019, "PBEsol": 0.045, "RPBE": 0.022}, "r2SCAN": {"without_the_guest": {"stacking": "cubic", "neighbours_ang": "9 Au at 2.916, 3 Au at 2.927", "bader_charge_e": 0.0}, "neighbours_ang": "9 Au at 2.894, 3 Au at 2.904", "move_off_the_site_ang": 0.01, "bader_charge_e": 1.07, "moment_muB": 2.46, "segregation_on_the_coarser_mesh_eV": 0.005}}, {"height_ang": -4.78, "segregation_energy_eV": {"r2SCAN": 0.001}, "r2SCAN": {"without_the_guest": {"stacking": "cubic", "neighbours_ang": "12 Au at 2.917", "bader_charge_e": 0.0}, "neighbours_ang": "12 Au at 2.894", "move_off_the_site_ang": 0.0, "bader_charge_e": 1.07, "moment_muB": 2.43, "segregation_on_the_coarser_mesh_eV": -0.001}}, {"height_ang": -7.16, "role": "the reference", "stands_at_eV": 0.0, "r2SCAN": {"without_the_guest": {"stacking": "cubic", "neighbours_ang": "12 Au at 2.917", "bader_charge_e": 0.0}, "neighbours_ang": "12 Au at 2.894", "move_off_the_site_ang": 0.0, "bader_charge_e": 1.07, "moment_muB": 2.42}}], "change_in_the_fault's_energy_for_each_percent_of_those_sites_mJ_per_m2": {"about": "It's an estimate for dilute guests spread at random, with no segregation. One part sums the energies on the 3 atomic planes of Au nearest the fault, and is uncertain by about 0.3, from the reference alone. The other is from the clean fault's energies in the DFT code under biaxial strains of ±2%, as each per cent changes the lattice by −0.002%, taken as alike along all axes.", "r2SCAN": 2.2, "its_parts": {"from_the_sites": 2.2, "from_the_lattice": 0.0}}, "relaxation_volume_at_the_reference_from_the_cell's_pressure_r2SCAN_ang3": -0.1, "clean_fault_r2SCAN": {"energy_mJ_per_m2": 15.0, "expansion_along_the_normal_ang": 0.02, "volume_for_each_site_ang3": 17.57}, "perfect_crystal_r2SCAN": {"space_group": "Fm-3m (225)", "unstrained_cell_to_which_the_indices_refer": {"a_ang": 4.124, "b_ang": 4.124, "c_ang": 4.124, "alpha": 90.0, "beta": 90.0, "gamma": 90.0}, "bulk_modulus_at_fixed_shape_and_sites_GPa": 154}, "structures_r2SCAN": {"about": "The atoms are those nearest the guest, in Å from it, with z along the fault's normal.", "cell_ang": [[8.749, -5.051, 0.0], [0.0, 10.103, 0.0], [0.0, 0.0, 33.4]], "at_a_height_of_0.0_ang": ["Mo 0.000 0.000 0.000", "Au 1.445 2.507 0.000", "Au 2.894 -0.002 0.000", "Au -1.449 -2.505 0.000", "Au 1.449 -2.505 0.000", "Au -2.894 -0.002 0.000", "Au -1.445 2.507 0.000", "Au 1.447 0.835 -2.380", "Au 1.447 0.835 2.380", "Au 0.000 -1.670 -2.380", "Au 0.000 -1.670 2.380", "Au -1.447 0.835 -2.380", "Au -1.447 0.835 2.380", "Au -2.927 -1.690 -2.401", "Au -2.927 -1.690 2.401", "Au 2.927 -1.690 -2.401", "Au 2.927 -1.690 2.401", "Au 0.000 3.380 -2.401", "Au 0.000 3.380 2.401", "Au -4.374 -2.525 0.000", "Au 0.000 5.051 0.000", "Au 4.374 -2.525 0.000", "Au 2.915 3.367 -2.393", "Au 2.915 3.367 2.393", "Au 4.373 0.841 -2.393", "Au 4.373 0.841 2.393", "Au -1.458 -4.208 -2.393", "Au -1.458 -4.208 2.393", "Au 1.458 -4.208 -2.393", "Au 1.458 -4.208 2.393"], "at_the_reference": ["Mo 0.000 0.000 0.000", "Au 1.447 0.836 -2.363", "Au 1.447 2.506 0.000", "Au 2.894 0.000 0.000", "Au -1.447 -2.506 0.000", "Au 0.000 -1.671 -2.363", "Au 1.447 -2.506 0.000", "Au -2.894 0.000 0.000", "Au -1.447 0.836 -2.363", "Au -1.447 2.506 0.000", "Au -1.447 -0.836 2.364", "Au 1.447 -0.836 2.364", "Au 0.000 1.671 2.364", "Au 2.934 1.694 2.395", "Au -2.934 -1.694 -2.394", "Au 0.000 -3.388 2.395", "Au 2.934 -1.694 -2.394", "Au -2.934 1.694 2.395", "Au 0.000 3.388 -2.394", "Au 2.910 3.367 -2.380", "Au 4.371 0.836 -2.380", "Au -1.461 -4.203 -2.380", "Au 1.461 -4.203 -2.380", "Au -4.371 0.836 -2.380", "Au -2.910 3.367 -2.380", "Au -4.371 -0.836 2.380", "Au -2.910 -3.367 2.380", "Au 2.910 -3.367 2.380", "Au 4.371 -0.836 2.380", "Au -1.461 4.204 2.380"]}, "notes_on_the_results": {"doubts": ["In PBEsol the largest moments at the main sites are 1.1, 1.2 and 1.24 μB, unlike r²SCAN's, so its energies are of another magnetic state."]}, "run_times": ["r²SCAN relaxation of the perfect crystal, in the DFT code (1 atoms): 12 s on 8 vCPUs (AMD EPYC).", "r²SCAN relaxation of a fault, with single points of it and of the perfect crystal, in the DFT code, in which at least one calculation stopped for want of memory (14 atoms): 429 s on 16 vCPUs (AMD EPYC).", "a search of a guest's sites and forms on the learned potential PET-MAD (168 atoms): 33 s on 16 vCPUs (Intel Xeon).", "r²SCAN runs of the wide cell without a guest, in the DFT code, 2 runs (168 atoms): 124 to 431 s each on 16 vCPUs (AMD EPYC, Intel Xeon 6975P-C).", "r²SCAN relaxation and single point of a guest at one site, in the DFT code, 4 runs (168 atoms): 5,429 to 11,447 s each on 16 vCPUs (Intel Xeon 6975P-C, Intel Xeon Platinum 8259CL, Intel Xeon Platinum 8488C).", "PBEsol search for the perfect crystal's volume, in the DFT code (1 atoms): 5 s on 8 vCPUs (AMD EPYC).", "PBEsol single points on r²SCAN's structures, in the DFT code, 3 runs (168 atoms): 775 to 1,726 s each on 16 vCPUs (AMD EPYC, AMD EPYC 9755, Intel Xeon 6975P-C).", "RPBE search for the perfect crystal's volume, in the DFT code (1 atoms): 5 s on 8 vCPUs (AMD EPYC).", "RPBE single points on r²SCAN's structures, in the DFT code, 3 runs (168 atoms): 711 to 3,449 s each on 16 vCPUs (AMD EPYC, Intel Xeon)."]}